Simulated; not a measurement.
{"formula": "Bi2OS2", "space_group": "Cmc2_1", "property": "Seebeck coefficient against doping and temperature", "of": {"carriers": "electrons"}, "method": {"name": "Boltzmann equation at a constant relaxation time, on HSE06's bands with spin–orbit coupling, as our own script fitted them to its levels and r²SCAN's", "program": "The DFT code and BoltzTraP2 26.3.1", "known_error": "In our only tests with gaps over 1 eV in r²SCAN, on three oxides and TiCoSb, whose gaps reach 2.2 eV, it fell short of all 14 measured coefficients, typically by a third."}, "notes": ["BoltzTraP2 interpolated the bands from 185 k-points that symmetry leaves distinct, and misses further points near the edges by about 4 meV.", "Each mass is that of one parabolic band with as many electrons and the same conductivity or Seebeck coefficient.", "The values without an axis are for grains of all orientations side by side.", "While one sign of carrier conducts, the coefficient depends on how the relaxation time changes with energy, and not on its length. The second set of values has scattering in proportion to the density of states, which in doped crystals missed measurements by more, nearly always falling short, and sometimes had the wrong sign.", "Doping only moves the Fermi level in the static crystal's bands, which is crude at 10²¹ per cm³. Phonon drag and polarons are left out, and whether the crystal can be so doped or so heated isn't calculated.", "The remaining notes are on the crystal's structure and ground state.", "Without spin–orbit coupling, the gap in r²SCAN of a compound of Pb, Bi or Po can be far wider than the real one, as it is in PbTe and Bi₂Te₃.", "With spin–orbit coupling a gap in r²SCAN is usually too narrow, so it needn't be nearer the real one than the gap without."], "caution": "The crystal's structure or ground state is in some doubt; see the notes after the results.", "structure": {"cell": {"a": 3.924, "b": 15.401, "c": 7.515}, "sites": [["Bi", "4a", 0, 0.0577, 0], ["Bi", "4a", 0, 0.3298, 0.1389], ["O", "4a", 0, 0.1005, 0.7203], ["S", "4a", 0, 0.2989, 0.5002], ["S", "4a", 0, 0.4545, 0.8685]], "relaxed_in": "r²SCAN", "starting_structure": "a calculated one from the Alexandria database"}, "values": {"net_doping_per_cm3": [1e+18, 1e+19, 1e+20, 1e+21], "seebeck_coefficient_microvolt_per_K": {"300 K": [-364, -180, -54, -38], "600 K": [-463, -270, -114, -74], "900 K": [-540, -345, -178, -102]}, "seebeck_coefficient_with_scattering_by_density_of_states_microvolt_per_K": {"300 K": [-306, -128, -9, -7], "600 K": [-394, -202, -37, 10], "900 K": [-452, -256, -77, 12]}, "seebeck_coefficient_by_axis_microvolt_per_K": {"a": {"300 K": [-366, -181, -60, -36], "600 K": [-467, -274, -120, -72], "900 K": [-544, -349, -181, -100]}, "b": {"300 K": [-367, -183, -52, -35], "600 K": [-466, -273, -114, -68], "900 K": [-541, -346, -178, -93]}, "c": {"300 K": [-355, -169, -43, -55], "600 K": [-446, -253, -99, -104], "900 K": [-525, -332, -172, -134]}}, "conductivity_over_relaxation_time_1e18_per_ohm_m_s": {"300 K": [0.078, 0.76, 5.9, 26], "600 K": [0.067, 0.65, 5.2, 25], "900 K": [0.053, 0.52, 4.3, 24]}, "conductivity_over_relaxation_time_by_axis_1e18_per_ohm_m_s": {"a": {"300 K": [0.094, 0.92, 7.4, 31], "600 K": [0.082, 0.8, 6.6, 32], "900 K": [0.066, 0.65, 5.6, 31]}, "b": {"300 K": [0.097, 0.95, 7.8, 37], "600 K": [0.085, 0.83, 6.7, 34], "900 K": [0.068, 0.67, 5.6, 32]}, "c": {"300 K": [0.042, 0.4, 2.5, 9.7], "600 K": [0.032, 0.31, 2.1, 10], "900 K": [0.024, 0.23, 1.8, 11]}}, "undoped_seebeck_coefficient_microvolt_per_K": {"900 K": -164}, "undoped_seebeck_coefficient_with_scattering_by_density_of_states_microvolt_per_K": {"900 K": -552}, "undoped_seebeck_coefficient_by_axis_microvolt_per_K": {"a": {"900 K": -386}, "b": {"900 K": -204}, "c": {"900 K": 252}}, "undoped_conductivity_over_relaxation_time_1e18_per_ohm_m_s": {"900 K": 0.0017}, "undoped_conductivity_over_relaxation_time_by_axis_1e18_per_ohm_m_s": {"a": {"900 K": 0.0018}, "b": {"900 K": 0.0022}, "c": {"900 K": 0.0012}}, "undoped_carriers_of_each_sign_per_cm3": {"900 K": 2e+16}, "fermi_level_above_the_conduction_band_bottom_eV": {"300 K": [-0.04, 0.03, 0.18, 0.45], "600 K": [-0.15, -0.02, 0.15, 0.43], "900 K": [-0.29, -0.11, 0.1, 0.4]}, "conductivity_mass_in_electron_masses": {"300 K": [0.36, 0.37, 0.48, 1.1], "600 K": [0.42, 0.43, 0.55, 1.1], "900 K": [0.53, 0.55, 0.65, 1.2]}, "seebeck_mass_in_electron_masses": {"300 K": [0.37, 0.37, 0.39, 1.3], "600 K": [0.4, 0.4, 0.46, 1.3], "900 K": [0.48, 0.49, 0.57, 1.2]}, "highest_power_factor_over_relaxation_time_1e10_W_per_m_K2_s": {"300 K": 3.8, "600 K": 14, "900 K": 25}, "doping_at_that_power_factor_per_cm3": {"300 K": 1e+21, "600 K": 1e+21, "900 K": 1e+21}, "seebeck_coefficient_at_that_power_factor_microvolt_per_K": {"300 K": -38, "600 K": -74, "900 K": -102}, "with_a_coefficient_of_at_least_100_microvolt_per_K": {"highest_power_factor_over_relaxation_time_1e10_W_per_m_K2_s": {"300 K": 2.6, "600 K": 6.8}, "doping_at_that_power_factor_per_cm3": {"300 K": 2e+19, "600 K": 7e+19}, "seebeck_coefficient_at_that_power_factor_microvolt_per_K": {"300 K": -135, "600 K": -134}}, "gap_of_these_bands_eV": 1.29}, "ground_state": {"method": "r²SCAN", "program": "dft", "energy_above_hull_meV_per_atom": 33, "magnetic_order": "none"}, "notes_on_the_results": {"notes": ["The bands are r²SCAN's, corrected by a fit to HSE06's own levels at 42 k-points. Near the edges the fit misses a point that is left out of it by about 3 meV, on average.", "The bands have a gap of 1.29 eV, against a gap of 1.01 eV in r²SCAN with spin–orbit coupling.", "Within 0.3 eV of their bottom, the conduction bands have minima at a point near k = (0, 0.62, 0) (2 valleys, in one spin–orbit branch). Here k is in the reciprocal axes of the conventional cell. Valleys with a barrier of under 15 meV between them count as one. Where the coupling parts the spins, a valley that is named for a point may lie beside it.", "The undoped values hang on the gap, and the coefficient above all on the assumption that electrons and holes have the same relaxation time. At 900 K they hold only for a perfect crystal, since a real one's defects can outnumber so few carriers. At 300 and 600 K the gap is too wide for the sums to give them.", "The highest power factor is sought among the dopings of 10¹⁷ to 10²¹ per cm³ that give the coefficient the carriers' own sign, and leave the Fermi level within 0.5 eV of the gap. At 300, 600 and 900 K it is still rising at one of those limits. At 300 and 600 K its coefficient is under 100 μV/K in size, so the carriers' own conduction of heat would leave a poor thermoelectric.", "The remaining notes are on the crystal's structure and ground state.", "The crystal lies 33 meV per atom above another structure of this formula, one from the Materials Project in space group P4/nmm."]}, "run_times": {"this_property": ["r²SCAN+SOC single point with band energies, 5 runs (10 atoms, 48 k-points): from 12 s (bands at 12 k-points) to 37 s (bands at 75 k-points) on 16 vCPUs (AMD EPYC), summing to 1.9 min.", "r²SCAN+SOC single point with band energies (10 atoms, 48 k-points, bands at 4 k-points): 25 s on 4 vCPUs (AMD EPYC).", "Gaussian-process model of a hybrid's correction to the bands, 3 runs: 2 s each on 4 vCPUs (AMD EPYC), summing to 6 s.", "HSE06+SOC single point with band energies, 2 runs (10 atoms, 36 k-points, light settings): 2.4 min (bands at 12 k-points) and 2.7 min (bands at 18 k-points) on 16 vCPUs (AMD EPYC).", "BoltzTraP2, band interpolation and Boltzmann transport (10 atoms, 14 bands, 185 irreducible k-points): 7 s on 4 vCPUs (AMD EPYC).", "BoltzTraP2, band interpolation and search for valleys (10 atoms, 14 bands, 185 irreducible k-points): 3 s on 4 vCPUs (AMD EPYC).", "Together these used 1.9 vCPU-hours."]}}